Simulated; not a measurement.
{"formula": "Nb3Ru4Ge", "space_group": "R-3m", "property": "optical response and colour of a metal", "method": {"name": "r²SCAN", "program": "dft", "known_error": "In our tests on 21 metals, its reflectance near 633 nm missed the measured one by 4 percentage points in the median, but by 19 to 28 in copper, TiN and AuAl₂, and in an earlier test by 38 in VN."}, "notes": ["The spectrum is that of independent particles, without local fields or spin–orbit coupling. The free electrons' damping isn't calculated, but taken as 0.1 eV. The transitions between bands are smeared by 0.1 eV, and their lifetimes, which would smooth peaks and dips, are left out.", "A reflectance is a flat surface's at normal incidence, and the colour is that of its mirror reflection in daylight. They and ε are means over polarisations. The film is free-standing and has that mean ε, and the sunlight is AM1.5G. The sphere is far smaller than the wavelength, and a value for a range is a mean over photon energy.", "These are the figures of the magnetic order that is given, and can change much with that order. The plasma energy and colour can be far off if the moments are false.", "The lowest plasmon is taken as the first energy at which ε₁ rises through zero with an ε₂ under 2, or under 5 if that zero is sharp. The strongest peak of energy loss can lie far higher. Over 8 eV ε₁ often grazes zero, so the plasmon can be many eV wide, and another zero could have counted. Its energy hasn't been tested against measurement."], "caution": "The crystal's structure or ground state is in some doubt; see the notes after the results.", "values": {"unscreened_plasma_energy_of_free_electrons_eV": 2.76, "least_unscreened_plasma_energy_over_polarisations_eV": 2.12, "polarisation_of_plasmon_and_onset": "across c", "lowest_plasmon_eV": 23.22, "interband_onset_eV": null, "reflectance_percent": {"450 nm": 56, "550 nm": 57, "633 nm": 58, "650 nm": 58}, "permittivity_at_633_nm": {"ε1": 16, "ε2": 36}, "interband_ε2": {"0.5 eV": 65, "0.75 eV": 54, "1 eV": 36, "1.25 eV": 33, "1.5 eV": 31, "2 eV": 36, "3 eV": 29, "5 eV": 16}, "colour_CIELAB": {"L*": 81, "a*": 1, "b*": 1, "C*": 2}, "sunlight_absorbed_by_an_opaque_piece_percent": 41, "daylight_through_a_10_nm_film_percent": 12, "width_of_hyperbolic_range_eV": 0.0, "absorption_of_a_small_sphere_in_water_um2_per_um3": {"400 to 700 nm": 7.3, "700 to 1350 nm": 3.2}, "mean_interband_ε2_from_800_to_2500_nm": 42}, "structure": {"cell": {"a": 4.372, "c": 22.02}, "sites": [["Nb", "3a", 0, 0, 0], ["Nb", "6c", 0, 0, 0.2502], ["Ru", "6c", 0, 0, 0.1277], ["Ru", "6c", 0, 0, 0.3824], ["Ge", "3b", 0, 0, 0.5]], "relaxed_in": "r²SCAN", "starting_structure": "a calculated one from the Alexandria database"}, "ground_state": {"method": "r²SCAN", "program": "dft", "energy_above_hull_meV_per_atom": 59, "magnetic_order": "ferromagnetic"}, "notes_on_the_results": {"notes": ["The free electrons' plasma energy is 2.76 eV (3.0 across c and 2.1 along c). The plasmon is given for light polarised across c, where the crystal conducts best. That polarisation's ε₁ first rises through zero at 0.43 eV, but with an ε₂ of 99 that is too damped to count as a plasmon. The lowest zero that is sharp, or has little loss, is the plasmon at 23.22 eV.", "For light polarised across c, the ε₂ of the transitions between bands is already over 1 at 0.3 eV, the lowest energy that is looked at, so no onset is given. A clear window, in which it stays under 1 just above the plasmon, is looked for only where the plasmon lies under 5 eV.", "At 633 nm, depending on the polarisation, it reflects 58% across c and 60% along c, a contrast of 3 points by the unrounded values.", "The absorption of a small sphere of it in water has no strong, clear peak between 0.5 and 5 eV, but rises to 32 μm² per μm³ by 5 eV. The sphere's plasmon needs ε₁ near −3.5 and a small ε₂.", "From 0.75 eV to 0.96 eV, ε₁ is negative for one polarisation and positive for another, and that is the widest of several such stretches. But to count as hyperbolic it has to be larger in size than ε₂ in both, and no such range is 0.05 eV wide. Within that stretch it comes nearest at 0.88 eV, where ε is −3.2 + 51i across c and 29 + 31i along c.", "The remaining notes are on the crystal's structure and ground state.", "DFT often gives a metal weak moments that the real one lacks, so this one's may not be real.", "The ground state leaves out spin–orbit coupling, which is strong on Ru, and can change or remove the moments, and with them the order and any gap."]}, "run_times": {"this_property": ["r²SCAN single point with independent-particle optics (8 atoms, 864 k-points, 133 bands, k·p interpolation between the k-points, spin-polarised): 55 s on 16 vCPUs (AMD EPYC)."]}}